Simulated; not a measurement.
{"formula": "ZrTi2Ni6", "space_group": "P-1", "property": "optical response and colour of a metal", "method": {"name": "r²SCAN", "program": "dft", "known_error": "In our tests on 21 metals, its reflectance near 633 nm missed the measured one by 4 percentage points in the median, but by 19 to 28 in copper, TiN and AuAl₂, and in an earlier test by 38 in VN."}, "notes": ["The spectrum is that of independent particles, without local fields or spin–orbit coupling. The free electrons' damping isn't calculated, but taken as 0.1 eV. The transitions between bands are smeared by 0.1 eV, and their lifetimes, which would smooth peaks and dips, are left out.", "A reflectance is a flat surface's at normal incidence, and the colour is that of its mirror reflection in daylight. They and ε are means over polarisations. The film is free-standing and has that mean ε, and the sunlight is AM1.5G. The sphere is far smaller than the wavelength, and a value for a range is a mean over photon energy. The dip is the lowest clear local minimum from 390 to 750 nm, and its place is only rough.", "The lowest plasmon is taken as the first energy at which ε₁ rises through zero with an ε₂ under 2, or under 5 if that zero is sharp. The strongest peak of energy loss can lie far higher. Over 8 eV ε₁ often grazes zero, so the plasmon can be many eV wide, and another zero could have counted. Its energy hasn't been tested against measurement."], "values": {"unscreened_plasma_energy_of_free_electrons_eV": 3.84, "least_unscreened_plasma_energy_over_polarisations_eV": 2.98, "polarisation_of_plasmon_and_onset": "in the direction in which the crystal conducts best", "lowest_plasmon_eV": 13.67, "interband_onset_eV": null, "reflectance_percent": {"450 nm": 60, "550 nm": 51, "633 nm": 48, "650 nm": 47}, "permittivity_at_633_nm": {"ε1": 15, "ε2": 18}, "dip_in_reflectance": {"wavelength_nm": 740, "reflectance_percent": 46}, "interband_ε2": {"0.5 eV": 56, "0.75 eV": 30, "1 eV": 17, "1.25 eV": 16, "1.5 eV": 16, "2 eV": 19, "3 eV": 25, "5 eV": 10}, "colour_CIELAB": {"L*": 77, "a*": 0, "b*": -8, "C*": 8}, "sunlight_absorbed_by_an_opaque_piece_percent": 46, "daylight_through_a_10_nm_film_percent": 18, "width_of_hyperbolic_range_eV": 0.0, "absorption_of_a_small_sphere_in_water_um2_per_um3": {"400 to 700 nm": 8.1, "700 to 1350 nm": 5.7}, "mean_interband_ε2_from_800_to_2500_nm": 25}, "structure": {"cell": {"a": 4.397, "b": 4.527, "c": 6.232, "alpha": 76.91, "beta": 73.04, "gamma": 87.53}, "sites": [["Zr", "1a", 0, 0, 0], ["Ti", "2i", 0.337, 0.6705, 0.3347], ["Ni", "2i", 0.1161, 0.568, 0.7552], ["Ni", "2i", 0.2282, 0.1303, 0.5326], ["Ni", "2i", 0.4472, 0.2341, 0.1048]], "relaxed_in": "r²SCAN", "starting_structure": "a calculated one from the Alexandria database"}, "ground_state": {"method": "r²SCAN", "program": "dft", "energy_above_hull_meV_per_atom": 109, "magnetic_order": "none"}, "notes_on_the_results": {"notes": ["The free electrons' plasma energy is 3.84 eV (4.3 at 58° from b, 4.1 at 31° from a and 3.0 at 33° from b). The plasmon is given for light polarised in the direction in which the crystal conducts best. That polarisation's ε₁ first rises through zero at 1.39 eV, but with an ε₂ of 17 that is too damped to count as a plasmon. The lowest zero that is sharp, or has little loss, is the plasmon at 13.67 eV.", "Up to 8 eV, the mean ε₂ of the transitions between bands has a local peak of 33 at 2.6 eV. For light polarised in the direction in which the crystal conducts best, the ε₂ of the transitions between bands is already over 1 at 0.3 eV, the lowest energy that is looked at, so no onset is given. A clear window, in which it stays under 1 just above the plasmon, is looked for only where the plasmon lies under 5 eV.", "At 633 nm, depending on the polarisation, the reflectance runs from 45 to 52%, a contrast of 7 points.", "The absorption of a small sphere of it in water has no strong, clear peak between 0.5 and 5 eV, but rises to 48 μm² per μm³ by 5 eV. The sphere's plasmon needs ε₁ near −3.5 and a small ε₂.", "From 0.73 eV to 1.41 eV, ε₁ is negative for one polarisation and positive for another, and that is the widest of several such stretches. But to count as hyperbolic it has to be larger in size than ε₂ in both, and no such range is 0.05 eV wide. Within that stretch it comes nearest at 0.94 eV, where ε is −21 + 24i at 19° from a and 12 + 14i at 29° from b."]}, "run_times": {"this_property": ["r²SCAN single point with independent-particle optics (9 atoms, 540 k-points, 270-point k-mesh for the optics, 156 bands, k·p interpolation between the k-points): 88 s on 16 vCPUs (AMD EPYC)."]}}